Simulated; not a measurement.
{"film": "amorphous In–Ga–Zn oxide (In:Ga:Zn = 2:1:2)", "defect": "one added H", "method": "Plane-wave PAW DFT in VASP 6.6.1, with the potentials In_d, Ga_d_GW, Zn, O and H, at 450 eV, in a periodic amorphous cell of about 72 metal atoms, made self-consistent at the one k-point (¼, ¼, ¼). Each run begins with a rough one in PBEsol, which in a charged cell gives a BRMIX warning, as it starts from neutral atoms. Every run is a single point at a structure that r²SCAN relaxed in our DFT code, in a cell that a learned potential had quenched. A defect's structure is a minimum from a search about one site. It needn't be the lowest there, nor its charge the stable one. The cell has one defect for about 100 O, and a uniform background cancels any charge. Its O are matched to the perfect film's by the least movement, which also names any vacant site, and a distance from the defect is from the nearest of that site and its H. The O K edge is the absorption of X-rays by one O's 1s electron, in the dipole approximation, as the mean of three polarisations. The cell is made self-consistent, without spin, with a whole 1s electron or half of one taken from that O and from the cell, in the meta-GGA r²SCAN or LAK. With that density held, the empty levels are found at four special k-points. A line's energy is its level, plus the cost in total energy of the whole hole in the same functional, plus one constant for each method, which puts crystalline ZnO's highest peak at 537.6 eV, the median of seven published spectra, which span 1.1 eV. Lines are Gaussians, 1 eV wide at half height, and there are no vibrations or excitations of a second electron. Everything is for 528 to 548 eV. The edge is where the cross-section first reaches 0.25 Mb, the mean energy is weighted by it, and a peak is a maximum that stands out by 3% of the highest. An initial-state shift is the depth of r²SCAN's 1s level with no hole, less the mean in the perfect cell. For that, the levels of the half of the atoms that lie furthest from the defect are aligned with the perfect cell's. The O is the hydroxyl's, or at a vacancy the one within 4 Å whose level the vacancy changes most, up or down. It's compared with the O at the same site of the perfect film. A film's spectrum would be the mean over all its O. The initial-state shifts aren't corrected for the charged defect's periodic images or background. In, Ga and Zn count as bonded to O within 2.65, 2.35 and 2.5 Å, and to H within 2.45, 2.2 and 2.25, and H to O within 1.3.", "film's_making": "The film is modelled by 7 cubic, periodic and stoichiometric cells of 161 atoms, with no surface and no hydrogen of their own. A learned potential cooled each from a melt, at 10 K/ps from 1,900 to 700 K, at no pressure. 1 more of this film's cells was dropped for beginning to crystallise. r²SCAN relaxed the cells to zero pressure, though a cube keeps a shear stress of about 1 GPa, and aged them: it put a vacancy (neutral, and +2) or a proton at each O, or a hydride beside each metal atom, relaxed, undid that and relaxed again, and kept any form that was over 0.04 eV lower with no O–O or metal–metal bond. A wider search can still find lower ones. A sputtered or ALD film isn't made so, and its structure may differ.", "known_errors": "At three sites in r²SCAN with a whole hole, a 3×3×3 mesh in place of the four k-points changed the cross-section by 1% on average, and moved the edge and peaks by at most 0.1 eV, though a faint peak can come or go. No larger cell was tried, and no second code has repeated a spectrum.", "lab_check": "Six measured peaks of crystalline β-Ga₂O₃, In₂O₃ and Mg(OH)₂ were compared with our nearest ones. On the scale that we had fixed beforehand, from the highest peaks of ZnO and MgO, r²SCAN's with a whole hole were 1.0 eV off on average, or 30% of the peaks' spacing, which misses our bar of 15%. That matched different peaks of MgO, so after seeing the spectra we set the scale here on ZnO alone. On it the miss is 0.5 eV (15%) with a whole hole in either functional, which is no fresh test. Half a hole does as well on the oxides, but gives no separate first peak in the hydroxide. The heights weren't checked, and we found no measured spectrum of a film like these or of a defect.", "series": "O K edges: added H atoms in amorphous In–Ga–Zn oxide (In:Ga:Zn = 2:1:2)", "cell": {"name": "cell 7, site 113", "atoms_with_no_defect": "In28 Ga14 Zn28 O91", "side_Å": 12.69, "film's_density_g/cm³": 6.03}, "charge": "+1", "hydrogen_is": "a hydroxyl", "atoms_within_4_Å_of_the_defect_or_described_below,_by_their_numbers_in_this_cell,_xyz_in_Å": "H 161: 0.00 0.00 0.00; O 113: 0.43 -0.51 -0.70; O 124: -1.39 1.60 0.36; Ga 41: 2.28 -0.54 -0.51; Zn 66: -0.42 0.11 -2.40; O 137: -1.20 -2.21 1.24; Ga 36: -2.80 0.68 -0.41; Zn 44: 0.87 -2.28 1.66; O 125: -2.25 -0.15 -1.92; O 114: 2.81 1.10 0.14; O 156: 0.89 1.05 2.69; O 117: 2.67 -1.43 1.06; In 2: -0.42 3.24 -0.70; O 86: -0.47 2.08 -2.59; O 158: -1.83 -0.04 3.01; Zn 62: 2.71 0.52 2.18; In 0: -1.84 2.12 2.34; Ga 40: -0.09 -0.09 3.68; Ga 39: -2.75 -1.52 1.95; O 90: 0.92 3.46 1.31; O 120: 3.03 -1.03 -2.10; O 84: -3.76 -0.50 0.71; In 21: -1.10 -3.70 -0.35; Ga 31: 2.53 2.92 0.50; O 95: 0.36 -0.73 -3.89", "O": "atom 113", "is": "a hydroxyl's O", "neighbours_(and_how_many_O_each_metal_has)": "Ga at 1.86 Å (4 O), Zn at 2.00 Å (4 O); H at 0.975 Å", "from_the_defect_Å": 0.97, "in_the_perfect_film": "Ga at 1.83 Å (4 O), Zn at 1.98 Å (4 O), In at 2.25 Å (5 O)", "moved_from_there_Å": 0.71, "initial-state_shift_in_r²SCAN_eV": 1.23, "of_which_the_change_from_the_perfect_film_eV": 1.1, "absorption_in_the_perfect_film": {"cross-section_in_Mb_at_every_0.5_eV_from_528_eV": {"r²SCAN, whole hole": "0.00 0.00 0.00 0.00 0.00 0.02 0.06 0.20 0.45 0.70 0.86 0.91 0.84 0.79 0.94 1.02 0.95 0.92 0.84 0.65 0.52 0.46 0.44 0.45 0.42 0.42 0.45 0.44 0.43 0.43 0.39 0.33 0.31 0.29 0.28 0.28 0.29 0.29 0.30 0.32 0.32", "r²SCAN, half a hole": "0.00 0.00 0.00 0.00 0.01 0.04 0.11 0.24 0.39 0.57 0.76 0.89 0.83 0.82 0.98 1.07 1.14 1.27 1.19 0.94 0.71 0.59 0.59 0.56 0.52 0.57 0.57 0.55 0.57 0.55 0.46 0.41 0.38 0.34 0.32 0.33 0.32 0.33 0.34 0.34 0.34", "LAK, whole hole": "0.00 0.00 0.00 0.00 0.00 0.02 0.07 0.22 0.48 0.73 0.88 0.90 0.81 0.79 0.96 1.01 0.92 0.87 0.79 0.61 0.49 0.43 0.42 0.43 0.40 0.40 0.44 0.43 0.41 0.41 0.38 0.33 0.31 0.29 0.27 0.28 0.29 0.28 0.29 0.31 0.31"}, "peaks_in_eV_(and_Mb)": {"r²SCAN, whole hole": "533.4 (0.91), 535.4 (1.02), 541.1 (0.46)", "r²SCAN, half a hole": "533.5 (0.89), 536.6 (1.28), 540.7 (0.58)", "LAK, whole hole": "533.3 (0.90), 535.3 (1.02), 541.2 (0.44)"}, "edge_eV": {"r²SCAN, whole hole": 531.61, "r²SCAN, half a hole": 531.54, "LAK, whole hole": 531.56}, "mean_energy_eV": {"r²SCAN, whole hole": 538.05, "r²SCAN, half a hole": 538.3, "LAK, whole hole": 537.98}}, "absorption_with_the_defect": {"cross-section_in_Mb_at_every_0.5_eV_from_528_eV": {"r²SCAN, whole hole": "0.00 0.00 0.00 0.00 0.00 0.00 0.00 0.00 0.00 0.01 0.05 0.13 0.27 0.45 0.61 0.83 1.20 1.63 1.79 1.41 1.04 0.95 0.84 0.66 0.56 0.56 0.56 0.52 0.51 0.55 0.58 0.53 0.45 0.39 0.39 0.45 0.49 0.43 0.35 0.32 0.29", "r²SCAN, half a hole": "0.00 0.00 0.00 0.00 0.00 0.00 0.00 0.00 0.01 0.02 0.06 0.14 0.22 0.29 0.35 0.46 0.66 0.94 1.26 1.29 1.20 1.28 1.30 1.08 0.95 0.89 0.81 0.74 0.76 0.81 0.76 0.66 0.58 0.51 0.51 0.59 0.57 0.50 0.45 0.39 0.35", "LAK, whole hole": "0.00 0.00 0.00 0.00 0.00 0.00 0.00 0.00 0.00 0.02 0.06 0.13 0.28 0.49 0.70 0.94 1.30 1.62 1.63 1.30 0.95 0.88 0.80 0.66 0.54 0.54 0.54 0.51 0.51 0.54 0.58 0.55 0.46 0.39 0.38 0.43 0.48 0.42 0.34 0.31 0.29"}, "peaks_in_eV_(and_Mb)": {"r²SCAN, whole hole": "536.9 (1.80), 543.0 (0.58), 545.9 (0.49)", "r²SCAN, half a hole": "537.3 (1.32), 538.8 (1.33), 542.6 (0.81), 545.7 (0.59)", "LAK, whole hole": "536.7 (1.66), 543.0 (0.58), 545.9 (0.48)"}, "edge_eV": {"r²SCAN, whole hole": 533.92, "r²SCAN, half a hole": 534.16, "LAK, whole hole": 533.9}, "mean_energy_eV": {"r²SCAN, whole hole": 539.55, "r²SCAN, half a hole": 540.36, "LAK, whole hole": 539.49}}, "change_from_the_perfect_film_eV": {"edge": {"r²SCAN, whole hole": 2.32, "r²SCAN, half a hole": 2.62, "LAK, whole hole": 2.34}, "mean energy": {"r²SCAN, whole hole": 1.5, "r²SCAN, half a hole": 2.06, "LAK, whole hole": 1.51}}, "run_times": ["r²SCAN ground state, with core levels and field gradients, in VASP, 2 runs (161 to 162 atoms): 594 to 686 s each on 16 vCPUs (AMD EPYC, Intel Xeon).", "r²SCAN single point with a core hole, and its absorption at that density, in VASP, 2 runs (161 to 162 atoms): 1,581 to 1,743 s each on 16 vCPUs (AMD EPYC, Intel Xeon).", "r²SCAN single point with half a core hole, and its absorption at that density, in VASP, 2 runs (161 to 162 atoms): 1,926 to 2,602 s each on 16 vCPUs (AMD EPYC, Intel Xeon).", "LAK single point with a core hole, and its absorption at that density, in VASP, 2 runs (161 to 162 atoms): 1,585 to 2,316 s each on 16 vCPUs (AMD EPYC, Intel Xeon).", "LAK ground state, with core levels and field gradients, in VASP, 2 runs (161 to 162 atoms): 616 to 702 s each on 16 vCPUs (AMD EPYC, Intel Xeon)."]}